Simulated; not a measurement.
{"material": "Hf on InGaAs₂(001)", "family": "semiconductors under one contact", "design": {"semiconductor": "InGaAs2", "face": "(001)", "contact": "Hf"}, "name": "Hf on InGaAs₂(001)", "semiconductor": "InGaAs2", "semiconductor_face": "(001)", "contact": "Hf", "contact_structure": "hcp", "contact_space_group": "P6_3/mmc", "spin": "none, so any magnetic order is left out", "terminating_element": null, "segregated_element": null, "method": "Periodic cells of alternating semiconductor and contact, each with two interfaces and its own orientation of the contact, which takes the strain. The learned potential PET-MAD chose each cell's endings and arrangement. Our DFT code then relaxed all but the semiconductor's middle in r²SCAN (PAW, 480 eV). A barrier joins r²SCAN's Fermi level to the bulk's HSE06 band edges through the electrostatic potential in that middle, with spin–orbit coupling in the valence edge. It and the interface energy are means of the cell's two interfaces. The interface energy is against the bulk semiconductor and the strained contact, whose strain energy is the learned potential's, at the chemical potentials given, which are in the middle of any range that is left free, and against the pure element for any added atoms. That with no reservoir has each cell at the potentials that favour it least, of those that the two crystals allow with the difference between the two mixed elements held as given. A relaxation has settled once its forces are under 0.12 eV/Å and the next step promises under 0.03 eV, or once they are under 0.35 eV/Å and two steps have gained under 0.03 eV.", "check_against_measurements": {"summary": "The calculated electron barriers were compared with 84 published values, for cleanly laid metals and a few silicides on 16 semiconductors, and their difference between two semiconductors under one contact was 0.42 eV off (root mean square), or 0.38 eV without two partly finished cases. Diamond, SiC, GaN and ZnO were then set aside, as their barriers had been 0.6 to 1.2 eV off in separate checks of changing the contact, and on the other eleven it was 0.30 eV off, against 0.58 eV for predicting none, with barriers that were 0.16 eV too low on average, and nearly 0.4 eV on ZnS, ZnTe and CdTe. The difference between two contacts on one III–V crystal was worse than predicting none, and so was that between two nitrides or other such compounds on Si or Ge. On Ge, counting a later comparison, six of the seven contacts that were calculated under 0.35 eV measure 0.49 to 0.60. The ordered alloys, InAs, GaSb, AlSb, AlP, BP, BAs, BeTe, CdSe, the polar faces of CdS, compound contacts on any of these but Si and Ge, hole barriers, interface energies and the effect of changing the face are unchecked.", "properties": {"electron barrier": {"bar": "missed, with an error in a change of 0.42 eV, against a bar of 0.40 and 1.50 for predicting no change, once two partly finished cases are counted", "least_change_taken_as_resolved": "0.45 eV"}}, "failed": {"a barrier's change between two contacts on one III–V crystal": "an error in a change of 0.22 eV, against a bar of 0.40 and 0.17 for predicting no change", "a barrier's change between two nitrides or other such compounds on Si or Ge": "an error in a change of 0.36 eV, against a bar of 0.40 and 0.26 for predicting no change"}}, "notes": ["arsenic's chemical potential is against its layers as r²SCAN relaxed them, which lie much further apart than in grey arsenic", "every interface is clean and at 0 K; the search lets the outer 3 to 4 Å of each crystal mix, which for a reactive metal can take up most or all of the contact, as that may be only 11 Å thick", "the search is short and can miss the lowest arrangement, and the barriers have no image lowering or band bending", "the k-mesh is shifted to leave out the zone's centre, so states at a band's very edge aren't sampled; a negative barrier means that the Fermi level lies in the band, and its size is rough", "VASP supplied the band edges' small steps from the k-mesh to the true extrema, and the spin–orbit shift", "the two mixed elements' chemical potentials differ as the energies of formation of InAs and GaAs do, or as nearly as the contact allows", "InGaAs₂ is an ordered crystal, which stands for the alloy with equal parts"], "caution": "Some of these results are doubtful; see the notes after them.", "electron_barrier_eV": -0.16, "hole_barrier_eV": 0.68, "hse06_band_gap_eV": 0.52, "interface_energy_J_per_m2": -0.77, "interface_energy_with_no_reservoir_J_per_m2": -0.5, "values_are": "means over the cells", "cells_without_a_result": 0, "barrier_standard_error_eV": 0.12, "barrier_standard_error_is": "from the difference between a cell's two interfaces", "chemical_potentials_against_the_elements_eV": {"In": -0.36, "Ga": -0.49, "As": -0.36, "Hf": 0.0}, "cells": [{"contact_face": "(0001)", "contact_strains_percent": [2.1, -4.6], "area_angstrom2": 103.5, "formula": "As58Ga24Hf82In24", "electron_barrier_eV": -0.18, "hole_barrier_eV": 0.7, "interface_energy_J_per_m2": -0.73, "rough_electron_barriers_at_the_semiconductors_upper_and_lower_faces_from_the_field_in_its_middle_eV": [-0.43, 0.07], "k_mesh": [4, 2, 1], "largest_force_eV_per_angstrom": 0.101, "relaxation_settled": true, "thickest_mixed_layer_angstrom": 2.7, "contact_atoms": 82, "contact_atoms_over_3.6_angstrom_from_the_semiconductors": 45, "structure_from_the_learned_potential": {"lattice_angstrom": [[4.154, 8.308, 0.0], [-8.308, 8.308, 0.0], [-1.955, -3.831, 42.578]], "species": ["Hf", "Hf", "Hf", "Hf", "Hf", "Hf", "Hf", "Hf", "Hf", "Hf", "Hf", "Hf", "As", "As", "As", "Hf", "Hf", "Hf", "Hf", "Hf", "Hf", "Hf", "Hf", "As", "Hf", "As", "As", "Hf", "As", "As", "In", "In", "In", "In", "In", "In", "As", "As", "As", "As", "As", "As", "Ga", "Ga", "Ga", "Ga", "Ga", "Ga", "As", "As", "As", "As", "As", "As", "In", "In", "In", "In", "In", "In", "As", "As", "As", "As", "As", "As", "Ga", "Ga", "Ga", "Ga", "Ga", "Ga", "As", "As", "As", "As", "As", "As", "In", "In", "In", "In", "In", "In", "As", "As", "As", "As", "As", "As", "Ga", "Ga", "Ga", "Ga", "Ga", "Ga", "As", "As", "As", "As", "As", "As", "In", "In", "In", "In", "In", "In", "As", "As", "As", "As", "As", "As", "Ga", "Ga", "Ga", "Ga", "Ga", "Hf", "Ga", "Hf", "As", "As", "As", "As", "As", "Hf", "Hf", "Hf", "Hf", "Hf", "Hf", "Hf", "Hf", "Hf", "Hf", "As", "As", "As", "Hf", "Hf", "Hf", "Hf", "Hf", "Hf", "Hf", "Hf", "Hf", "Hf", "Hf", "Hf", "Hf", "Hf", "Hf", "Hf", "Hf", "Hf", "Hf", "Hf", "Hf", "Hf", "Hf", "Hf", "Hf", "Hf", "Hf", "Hf", "Hf", "Hf", "Hf", "Hf", "Hf", "Hf", "Hf", "Hf", "Hf", "Hf", "Hf", "Hf", "Hf", "Hf", "Hf", "Hf", "Hf", "Hf", "Hf", "Hf"], "cartesian_positions_angstrom": [[1.397, 3.697, -16.17], [-3.588, 6.266, -16.137], [1.025, 9.005, -16.106], [-2.12, 9.11, -16.122], [-0.428, 6.255, -16.077], [-0.029, 0.724, -16.049], [2.728, 6.343, -16.077], [-1.689, 3.42, -16.055], [-2.549, 14.691, -15.911], [-3.918, 11.87, -15.894], [-5.085, 8.94, -15.657], [-0.715, 11.785, -15.657], [0.18, 2.531, -14.089], [-3.032, 4.599, -13.884], [-0.482, 9.571, -13.811], [-2.252, 7.305, -13.659], [1.04, 6.991, -13.505], [-5.67, 11.073, -13.377], [-2.783, 10.711, -13.388], [2.058, 9.99, -13.371], [-5.232, 6.029, -13.368], [-4.217, 13.828, -13.338], [-7.195, 8.382, -13.084], [-4.455, 8.641, -12.927], [-0.716, 4.541, -12.548], [2.931, 7.98, -11.855], [1.856, 4.738, -11.852], [-0.089, 11.564, -11.799], [-2.43, 12.713, -11.624], [-0.784, 7.168, -11.556], [-6.344, 10.121, -10.487], [-6.396, 6.886, -10.396], [-1.766, 2.273, -10.369], [-2.192, 9.828, -10.475], [-2.185, 5.482, -10.033], [2.06, 6.384, -9.827], [0.027, 10.486, -8.942], [-4.208, 10.284, -8.816], [-4.296, 6.298, -8.74], [-0.125, 6.197, -8.45], [0.107, 2.097, -8.585], [-4.035, 14.561, -8.535], [-0.072, 12.489, -7.382], [-4.158, 8.329, -7.313], [-4.092, 12.367, -7.354], [0.006, 0.019, -7.214], [0.044, 4.132, -7.138], [-0.038, 8.396, -7.326], [-2.066, 12.433, -5.937], [-6.209, 8.312, -5.905], [2.166, 4.132, -5.911], [2.041, 8.333, -5.939], [-2.133, 4.144, -5.945], [-2.093, 8.342, -5.941], [-2.077, 10.385, -4.323], [-2.077, 14.54, -4.323], [-6.231, 10.385, -4.323], [2.077, 6.231, -4.323], [2.077, 10.385, -4.323], [-2.077, 6.231, -4.323], [0.0, 10.385, -2.726], [-4.154, 6.231, -2.726], [-4.154, 10.385, -2.726], [-4.154, 14.54, -2.726], [0.0, 2.077, -2.726], [0.0, 6.231, -2.726], [0.0, 12.462, -1.363], [-4.154, 8.308, -1.363], [-4.154, 12.462, -1.363], [0.0, 0.0, -1.363], [0.0, 4.154, -1.363], [0.0, 8.308, -1.363], [-2.077, 12.462, 0.0], [-6.231, 8.308, 0.0], [2.077, 4.154, 0.0], [2.077, 8.308, 0.0], [-2.077, 4.154, 0.0], [-2.077, 8.308, 0.0], [-2.077, 10.385, 1.597], [-2.077, 14.54, 1.597], [-6.231, 10.385, 1.597], [2.077, 6.231, 1.597], [2.077, 10.385, 1.597], [-2.077, 6.231, 1.597], [0.0, 10.385, 3.195], [-4.154, 6.231, 3.195], [-4.154, 10.385, 3.195], [-4.154, 14.54, 3.195], [0.0, 2.077, 3.195], [0.0, 6.231, 3.195], [0.0, 12.462, 4.557], [-4.154, 8.308, 4.557], [-4.154, 12.462, 4.557], [0.0, 0.0, 4.557], [0.0, 4.154, 4.557], [0.0, 8.308, 4.557], [-2.083, 12.432, 5.978], [-6.239, 8.346, 5.941], [2.061, 4.158, 5.986], [2.083, 8.256, 5.91], [-2.062, 4.133, 5.904], [-2.072, 8.383, 5.938], [-2.025, 6.255, 7.39], [-2.058, 2.031, 7.442], [-2.161, 14.568, 7.473], [2.056, 6.242, 7.575], [-6.281, 10.391, 7.594], [-2.072, 10.392, 7.658], [-4.125, 6.09, 8.888], [-0.071, 6.321, 9.106], [-4.164, 14.547, 9.144], [-4.214, 10.299, 9.237], [0.148, 10.169, 9.232], [-0.127, 1.972, 9.256], [-4.006, 4.081, 10.21], [-4.159, 8.078, 10.236], [-0.0, 4.193, 10.298], [3.845, 8.178, 10.759], [0.144, 8.095, 10.852], [2.063, 10.128, 11.571], [-4.331, 10.994, 11.602], [-3.802, 13.843, 11.655], [-6.117, 7.734, 11.707], [-2.091, 4.578, 11.731], [1.861, 4.658, 11.754], [-2.31, 8.346, 11.836], [-1.52, 12.548, 11.949], [2.138, 7.215, 12.988], [-7.538, 8.983, 13.552], [-0.313, 3.785, 13.597], [-0.55, 9.026, 13.649], [-4.317, 8.896, 13.708], [-2.512, 6.336, 13.762], [0.432, 11.85, 13.786], [-5.633, 6.178, 13.941], [-5.684, 11.622, 13.941], [-2.741, 11.523, 14.006], [2.329, 9.688, 14.229], [-4.23, 14.224, 14.276], [0.082, 6.402, 14.359], [2.038, 5.316, 16.162], [0.723, 2.477, 16.212], [3.587, 7.931, 16.259], [-2.673, 8.088, 16.317], [-5.846, 8.104, 16.304], [-4.082, 5.298, 16.349], [-1.211, 10.774, 16.363], [0.502, 8.084, 16.426], [-4.35, 10.708, 16.486], [-1.044, 5.218, 16.476], [-3.023, 13.427, 16.526], [-2.399, 2.598, 16.549], [-5.936, 11.77, 18.859], [-4.202, 8.944, 18.954], [-2.493, 6.229, 18.946], [-0.728, 3.451, 18.934], [-7.32, 8.994, 18.86], [-5.623, 6.24, 18.954], [0.256, 11.809, 18.96], [2.053, 8.976, 18.897], [-4.59, 14.518, 18.862], [-2.815, 11.72, 19.018], [-1.081, 8.994, 18.909], [0.637, 6.212, 18.875], [2.189, 5.263, 21.416], [-4.412, 10.788, 21.51], [-2.664, 8.046, 21.508], [-0.95, 5.273, 21.474], [0.794, 2.507, 21.408], [-5.767, 8.038, 21.484], [-4.068, 5.285, 21.468], [-2.325, 2.489, 21.448], [3.576, 8.025, 21.429], [-3.021, 13.581, 21.514], [-1.284, 10.79, 21.493], [0.446, 8.032, 21.453], [-5.959, 11.761, 23.977], [-4.153, 8.973, 24.138], [-2.482, 6.241, 24.064], [-0.761, 3.41, 23.957], [-7.286, 9.01, 23.947], [-5.626, 6.236, 24.036], [0.282, 11.759, 23.951], [2.005, 8.98, 23.981], [-4.527, 14.514, 24.064], [-2.861, 11.804, 24.05], [-1.082, 8.933, 24.041], [0.677, 6.182, 23.978]]}, "structure_relaxed_in_r2scan": {"lattice_angstrom": [[4.154, 8.308, 0.0], [-8.308, 8.308, 0.0], [-1.96, -3.807, 42.509]], "species": ["Hf", "Hf", "Hf", "Hf", "Hf", "Hf", "Hf", "Hf", "Hf", "Hf", "Hf", "Hf", "As", "As", "As", "Hf", "Hf", "Hf", "Hf", "Hf", "Hf", "Hf", "Hf", "As", "Hf", "As", "As", "Hf", "As", "As", "In", "In", "In", "In", "In", "In", "As", "As", "As", "As", "As", "As", "Ga", "Ga", "Ga", "Ga", "Ga", "Ga", "As", "As", "As", "As", "As", "As", "In", "In", "In", "In", "In", "In", "As", "As", "As", "As", "As", "As", "Ga", "Ga", "Ga", "Ga", "Ga", "Ga", "As", "As", "As", "As", "As", "As", "In", "In", "In", "In", "In", "In", "As", "As", "As", "As", "As", "As", "Ga", "Ga", "Ga", "Ga", "Ga", "Ga", "As", "As", "As", "As", "As", "As", "In", "In", "In", "In", "In", "In", "As", "As", "As", "As", "As", "As", "Ga", "Ga", "Ga", "Ga", "Ga", "Hf", "Ga", "Hf", "As", "As", "As", "As", "As", "Hf", "Hf", "Hf", "Hf", "Hf", "Hf", "Hf", "Hf", "Hf", "Hf", "As", "As", "As", "Hf", "Hf", "Hf", "Hf", "Hf", "Hf", "Hf", "Hf", "Hf", "Hf", "Hf", "Hf", "Hf", "Hf", "Hf", "Hf", "Hf", "Hf", "Hf", "Hf", "Hf", "Hf", "Hf", "Hf", "Hf", "Hf", "Hf", "Hf", "Hf", "Hf", "Hf", "Hf", "Hf", "Hf", "Hf", "Hf", "Hf", "Hf", "Hf", "Hf", "Hf", "Hf", "Hf", "Hf", "Hf", "Hf", "Hf", "Hf"], "cartesian_positions_angstrom": [[1.386, 3.677, -16.128], [-3.599, 6.25, -16.101], [1.014, 8.981, -16.081], [-2.126, 9.073, -16.113], [-0.408, 6.205, -16.038], [-0.047, 0.66, -16.006], [2.72, 6.309, -16.082], [-1.661, 3.393, -15.997], [-2.516, 14.613, -15.964], [-3.918, 11.836, -15.942], [-5.064, 8.907, -15.677], [-0.727, 11.769, -15.697], [0.186, 2.459, -14.046], [-3.066, 4.542, -13.821], [-0.49, 9.56, -13.764], [-2.237, 7.238, -13.698], [1.079, 7.022, -13.485], [-5.664, 11.069, -13.35], [-2.786, 10.742, -13.354], [2.037, 10.017, -13.299], [-5.224, 6.029, -13.338], [-4.166, 13.795, -13.328], [-7.203, 8.354, -13.02], [-4.428, 8.636, -12.929], [-0.619, 4.6, -12.702], [2.952, 8.018, -11.769], [1.9, 4.754, -11.83], [-0.115, 11.518, -11.73], [-2.413, 12.71, -11.557], [-0.78, 7.262, -11.556], [-6.35, 10.057, -10.492], [-6.413, 6.9, -10.398], [-1.812, 2.311, -10.336], [-2.217, 9.784, -10.468], [-2.188, 5.478, -10.131], [2.076, 6.392, -9.791], [-0.015, 10.48, -8.88], [-4.223, 10.283, -8.784], [-4.283, 6.291, -8.754], [-0.142, 6.201, -8.469], [0.097, 2.11, -8.584], [-4.019, 14.55, -8.5], [-0.068, 12.501, -7.386], [-4.161, 8.305, -7.314], [-4.086, 12.362, -7.339], [-0.018, 0.024, -7.21], [0.043, 4.14, -7.148], [-0.055, 8.387, -7.333], [-2.062, 12.439, -5.922], [-6.221, 8.315, -5.9], [2.163, 4.139, -5.904], [2.022, 8.33, -5.926], [-2.129, 4.152, -5.937], [-2.102, 8.338, -5.928], [-2.077, 10.385, -4.323], [-2.077, 14.54, -4.323], [-6.231, 10.385, -4.323], [2.077, 6.231, -4.323], [2.077, 10.385, -4.323], [-2.077, 6.231, -4.323], [0.0, 10.385, -2.726], [-4.154, 6.231, -2.726], [-4.154, 10.385, -2.726], [-4.154, 14.54, -2.726], [0.0, 2.077, -2.726], [0.0, 6.231, -2.726], [0.0, 12.462, -1.363], [-4.154, 8.308, -1.363], [-4.154, 12.462, -1.363], [0.0, 0.0, -1.363], [0.0, 4.154, -1.363], [0.0, 8.308, -1.363], [-2.077, 12.462, 0.0], [-6.231, 8.308, 0.0], [2.077, 4.154, 0.0], [2.077, 8.308, 0.0], [-2.077, 4.154, 0.0], [-2.077, 8.308, 0.0], [-2.077, 10.385, 1.597], [-2.077, 14.54, 1.597], [-6.231, 10.385, 1.597], [2.077, 6.231, 1.597], [2.077, 10.385, 1.597], [-2.077, 6.231, 1.597], [0.0, 10.385, 3.195], [-4.154, 6.231, 3.195], [-4.154, 10.385, 3.195], [-4.154, 14.54, 3.195], [0.0, 2.077, 3.195], [0.0, 6.231, 3.195], [0.0, 12.462, 4.557], [-4.154, 8.308, 4.557], [-4.154, 12.462, 4.557], [0.0, 0.0, 4.557], [0.0, 4.154, 4.557], [0.0, 8.308, 4.557], [-2.086, 12.443, 5.965], [-6.234, 8.357, 5.925], [2.064, 4.163, 5.969], [2.08, 8.259, 5.899], [-2.063, 4.13, 5.885], [-2.073, 8.412, 5.923], [-2.0, 6.266, 7.356], [-2.05, 2.033, 7.452], [-2.156, 14.58, 7.48], [2.066, 6.244, 7.588], [-6.267, 10.399, 7.599], [-2.081, 10.413, 7.678], [-4.097, 6.071, 8.852], [-0.073, 6.32, 9.107], [-4.157, 14.592, 9.148], [-4.216, 10.293, 9.26], [0.142, 10.17, 9.213], [-0.1, 1.972, 9.228], [-3.976, 4.089, 10.23], [-4.121, 8.047, 10.223], [0.001, 4.177, 10.298], [3.914, 8.242, 10.807], [0.168, 8.109, 10.842], [2.011, 10.117, 11.63], [-4.421, 10.972, 11.651], [-3.769, 13.842, 11.65], [-6.054, 7.662, 11.722], [-2.069, 4.574, 11.744], [1.89, 4.64, 11.714], [-2.309, 8.416, 11.847], [-1.475, 12.558, 11.958], [2.131, 7.163, 12.96], [-7.514, 8.955, 13.524], [-0.235, 3.776, 13.581], [-0.466, 9.063, 13.592], [-4.374, 8.909, 13.761], [-2.515, 6.394, 13.739], [0.482, 11.863, 13.849], [-5.624, 6.159, 13.977], [-5.628, 11.669, 13.971], [-2.715, 11.489, 13.974], [2.4, 9.676, 14.226], [-4.22, 14.305, 14.284], [0.073, 6.379, 14.337], [1.98, 5.308, 16.144], [0.753, 2.447, 16.156], [3.522, 7.985, 16.302], [-2.744, 8.095, 16.322], [-5.868, 8.11, 16.295], [-4.082, 5.296, 16.367], [-1.217, 10.778, 16.352], [0.416, 8.062, 16.449], [-4.326, 10.696, 16.487], [-1.113, 5.187, 16.458], [-3.068, 13.395, 16.52], [-2.432, 2.522, 16.545], [-5.933, 11.764, 18.841], [-4.223, 8.949, 18.976], [-2.507, 6.244, 18.923], [-0.714, 3.426, 18.866], [-7.342, 8.986, 18.825], [-5.622, 6.223, 18.928], [0.254, 11.809, 18.944], [2.052, 8.957, 18.894], [-4.59, 14.521, 18.882], [-2.813, 11.706, 19.024], [-1.109, 9.003, 18.879], [0.629, 6.199, 18.874], [2.188, 5.239, 21.376], [-4.448, 10.784, 21.472], [-2.663, 8.03, 21.469], [-0.967, 5.247, 21.458], [0.787, 2.493, 21.354], [-5.79, 8.02, 21.436], [-4.094, 5.281, 21.447], [-2.318, 2.475, 21.422], [3.557, 8.001, 21.426], [-3.04, 13.584, 21.491], [-1.289, 10.76, 21.489], [0.425, 8.018, 21.434], [-5.986, 11.764, 23.971], [-4.142, 8.94, 24.113], [-2.485, 6.242, 24.026], [-0.767, 3.398, 23.936], [-7.28, 9.018, 23.923], [-5.646, 6.232, 24.026], [0.304, 11.744, 23.933], [1.984, 8.992, 23.959], [-4.494, 14.456, 24.122], [-2.842, 11.812, 24.03], [-1.071, 8.902, 24.042], [0.695, 6.179, 23.978]]}}, {"contact_face": "(10-10)", "contact_strains_percent": [-1.6, -6.8], "area_angstrom2": 103.5, "formula": "As58Ga24Hf59In24", "electron_barrier_eV": -0.14, "hole_barrier_eV": 0.66, "interface_energy_J_per_m2": -0.88, "rough_electron_barriers_at_the_semiconductors_upper_and_lower_faces_from_the_field_in_its_middle_eV": [-0.07, -0.21], "k_mesh": [4, 2, 1], "largest_force_eV_per_angstrom": 0.076, "relaxation_settled": true, "thickest_mixed_layer_angstrom": 4.1, "contact_atoms": 59, "contact_atoms_over_3.6_angstrom_from_the_semiconductors": 18, "structure_from_the_learned_potential": {"lattice_angstrom": [[4.154, 4.154, 0.0], [-12.462, 12.462, 0.0], [-2.384, 1.066, 37.278]], "species": ["Hf", "Hf", "Hf", "Hf", "Hf", "Hf", "Hf", "As", "Hf", "Hf", "Hf", "Hf", "Hf", "Hf", "As", "As", "As", "As", "As", "Hf", "As", "As", "Hf", "In", "Hf", "Hf", "Hf", "In", "In", "In", "In", "As", "As", "As", "In", "As", "As", "As", "Ga", "Ga", "Ga", "Ga", "Ga", "Ga", "As", "As", "As", "As", "As", "As", "In", "In", "In", "In", "In", "In", "As", "As", "As", "As", "As", "As", "Ga", "Ga", "Ga", "Ga", "Ga", "Ga", "As", "As", "As", "As", "As", "As", "In", "In", "In", "In", "In", "In", "As", "As", "As", "As", "As", "As", "Ga", "Ga", "Ga", "Ga", "Ga", "Ga", "As", "As", "As", "As", "As", "As", "In", "In", "In", "In", "In", "In", "As", "As", "As", "As", "As", "As", "Ga", "Ga", "Ga", "Hf", "Ga", "Ga", "Hf", "Hf", "As", "Hf", "As", "As", "Hf", "As", "Hf", "Hf", "Ga", "As", "As", "Hf", "As", "Hf", "Hf", "Hf", "Hf", "Hf", "As", "Hf", "Hf", "Hf", "Hf", "Hf", "Hf", "Hf", "Hf", "Hf", "Hf", "Hf", "Hf", "Hf", "Hf", "Hf", "Hf", "Hf", "Hf", "Hf", "Hf", "Hf", "Hf", "Hf", "Hf", "Hf", "Hf", "Hf", "Hf"], "cartesian_positions_angstrom": [[0.324, 5.4, -16.091], [-5.522, 6.504, -15.287], [-6.894, 11.768, -15.669], [-4.172, 11.276, -15.052], [-9.998, 12.544, -15.437], [3.437, 4.934, -16.126], [-2.449, 5.807, -14.814], [-6.207, 9.143, -14.674], [1.587, 2.986, -14.53], [-7.986, 14.693, -14.178], [-1.644, 2.88, -13.978], [-0.294, 7.848, -13.735], [-3.214, 8.618, -13.813], [-4.967, 13.964, -13.865], [0.096, 5.074, -13.383], [-7.863, 12.158, -13.311], [-4.39, 6.446, -12.816], [0.083, 0.873, -13.596], [-4.124, 10.684, -12.344], [-10.239, 12.527, -12.433], [-9.59, 15.175, -12.038], [-1.662, 7.855, -11.436], [-2.121, 5.266, -11.832], [-6.973, 8.967, -11.834], [0.336, 2.822, -11.494], [-1.946, 10.33, -10.673], [-4.189, 8.417, -10.666], [-6.02, 14.288, -10.512], [1.553, 6.435, -11.048], [-6.074, 11.33, -10.066], [-10.201, 13.473, -9.743], [-0.126, 4.84, -9.782], [-4.114, 6.416, -8.7], [-3.841, 10.408, -8.717], [-1.438, 6.94, -8.87], [-0.18, 1.736, -8.914], [-8.201, 10.39, -8.671], [-8.052, 14.324, -8.619], [-8.218, 8.387, -7.293], [-8.231, 12.349, -7.171], [-4.204, 4.332, -7.255], [-4.174, 8.466, -7.223], [-0.024, -0.21, -7.355], [0.012, 3.738, -7.471], [-6.128, 12.434, -5.894], [-10.4, 12.453, -5.931], [-2.098, 8.355, -5.866], [-6.207, 8.311, -5.897], [2.024, 4.124, -6.017], [-2.052, 4.151, -6.041], [-6.231, 10.385, -4.323], [-10.385, 10.385, -4.323], [-2.077, 6.231, -4.323], [-6.231, 6.231, -4.323], [2.077, 2.077, -4.323], [-2.077, 2.077, -4.323], [-4.154, 10.385, -2.726], [-8.308, 10.385, -2.726], [0.0, 6.231, -2.726], [-4.154, 6.231, -2.726], [-8.308, 14.54, -2.726], [0.0, 2.077, -2.726], [-8.308, 8.308, -1.363], [-8.308, 12.462, -1.363], [-4.154, 4.154, -1.363], [-4.154, 8.308, -1.363], [0.0, 0.0, -1.363], [0.0, 4.154, -1.363], [-6.231, 12.462, 0.0], [-10.385, 12.462, 0.0], [-2.077, 8.308, 0.0], [-6.231, 8.308, 0.0], [2.077, 4.154, 0.0], [-2.077, 4.154, 0.0], [-6.231, 10.385, 1.597], [-10.385, 10.385, 1.597], [-2.077, 6.231, 1.597], [-6.231, 6.231, 1.597], [2.077, 2.077, 1.597], [-2.077, 2.077, 1.597], [-4.154, 10.385, 3.195], [-8.308, 10.385, 3.195], [0.0, 6.231, 3.195], [-4.154, 6.231, 3.195], [-8.308, 14.54, 3.195], [0.0, 2.077, 3.195], [-8.308, 8.308, 4.557], [-8.308, 12.462, 4.557], [-4.154, 4.154, 4.557], [-4.154, 8.308, 4.557], [0.0, 0.0, 4.557], [0.0, 4.154, 4.557], [-6.246, 12.425, 5.946], [-10.411, 12.496, 5.936], [-2.051, 8.391, 5.904], [-6.223, 8.293, 5.981], [2.062, 4.103, 5.928], [-2.055, 4.108, 5.904], [-6.327, 14.542, 7.48], [-6.184, 6.23, 7.626], [-1.923, 2.018, 7.492], [-6.341, 10.363, 7.602], [-1.994, 6.264, 7.341], [2.051, 2.078, 7.625], [-4.19, 10.296, 9.136], [-8.489, 10.464, 9.161], [0.056, 6.386, 9.068], [-8.32, 14.527, 9.178], [-0.036, 2.099, 9.303], [-3.867, 6.027, 9.137], [-4.211, 8.001, 10.409], [-8.525, 12.486, 10.658], [-4.87, 12.889, 10.863], [-8.273, 16.577, 10.906], [1.371, 5.124, 10.933], [-3.234, 4.021, 10.585], [-1.506, 6.312, 11.278], [-4.556, 10.242, 11.766], [-1.953, 9.101, 11.672], [-0.796, 3.109, 11.81], [-7.078, 9.712, 12.335], [2.096, 2.596, 11.796], [-5.778, 7.322, 12.791], [-6.539, 14.679, 12.134], [-6.937, 12.237, 13.132], [-10.035, 12.832, 13.172], [0.353, 5.615, 13.19], [-0.346, 0.97, 13.462], [-3.213, 6.723, 13.33], [0.178, 8.37, 13.34], [-4.344, 11.564, 14.067], [-8.235, 15.013, 14.268], [-2.878, 9.114, 14.49], [-9.069, 10.147, 14.41], [-5.984, 9.509, 14.86], [1.099, 3.179, 14.319], [-1.479, 3.956, 14.406], [-4.534, 6.744, 15.646], [1.952, 5.727, 15.548], [-1.37, 6.456, 15.488], [-8.794, 12.654, 16.006], [-5.921, 12.092, 16.388], [-11.767, 13.277, 16.074], [-3.051, 11.454, 16.515], [-6.817, 14.81, 17.157], [-7.954, 10.021, 17.418], [-9.797, 15.44, 17.098], [-3.281, 4.181, 16.461], [-0.27, 3.61, 16.966], [-1.831, 8.948, 17.634], [-4.964, 9.233, 17.619], [-7.61, 12.496, 19.018], [-4.529, 11.794, 19.124], [-10.505, 13.089, 18.91], [0.057, 6.247, 18.368], [3.065, 5.413, 18.732], [-3.168, 6.421, 18.336], [-5.835, 7.159, 19.598], [-8.44, 15.298, 20.215], [-9.674, 10.311, 20.059], [0.994, 3.316, 19.981], [-0.374, 8.732, 20.393], [-1.815, 4.012, 19.544], [-3.539, 9.068, 20.521], [-6.599, 9.912, 20.409]]}, "structure_relaxed_in_r2scan": {"lattice_angstrom": [[4.154, 4.154, 0.0], [-12.462, 12.462, 0.0], [-2.381, 1.228, 37.3]], "species": ["Hf", "Hf", "Hf", "Hf", "Hf", "Hf", "Hf", "As", "Hf", "Hf", "Hf", "Hf", "Hf", "Hf", "As", "As", "As", "As", "As", "Hf", "As", "As", "Hf", "In", "Hf", "Hf", "Hf", "In", "In", "In", "In", "As", "As", "As", "In", "As", "As", "As", "Ga", "Ga", "Ga", "Ga", "Ga", "Ga", "As", "As", "As", "As", "As", "As", "In", "In", "In", "In", "In", "In", "As", "As", "As", "As", "As", "As", "Ga", "Ga", "Ga", "Ga", "Ga", "Ga", "As", "As", "As", "As", "As", "As", "In", "In", "In", "In", "In", "In", "As", "As", "As", "As", "As", "As", "Ga", "Ga", "Ga", "Ga", "Ga", "Ga", "As", "As", "As", "As", "As", "As", "In", "In", "In", "In", "In", "In", "As", "As", "As", "As", "As", "As", "Ga", "Ga", "Ga", "Hf", "Ga", "Ga", "Hf", "Hf", "As", "Hf", "As", "As", "Hf", "As", "Hf", "Hf", "Ga", "As", "As", "Hf", "As", "Hf", "Hf", "Hf", "Hf", "Hf", "As", "Hf", "Hf", "Hf", "Hf", "Hf", "Hf", "Hf", "Hf", "Hf", "Hf", "Hf", "Hf", "Hf", "Hf", "Hf", "Hf", "Hf", "Hf", "Hf", "Hf", "Hf", "Hf", "Hf", "Hf", "Hf", "Hf", "Hf", "Hf"], "cartesian_positions_angstrom": [[0.462, 5.469, -16.035], [-5.461, 6.59, -15.328], [-6.68, 11.756, -15.714], [-4.053, 11.424, -14.687], [-9.809, 12.623, -15.504], [3.578, 5.084, -16.131], [-2.383, 5.821, -14.772], [-6.102, 9.2, -14.687], [1.73, 3.034, -14.595], [-7.847, 14.799, -14.168], [-1.562, 2.848, -13.961], [-0.226, 7.826, -13.695], [-3.081, 8.609, -13.788], [-4.828, 14.186, -13.918], [0.138, 5.057, -13.381], [-7.619, 12.279, -13.341], [-4.342, 6.421, -12.799], [0.276, 0.938, -13.611], [-4.213, 10.514, -12.195], [-9.996, 12.674, -12.478], [-9.519, 15.302, -12.043], [-1.564, 7.89, -11.368], [-2.019, 5.34, -11.789], [-7.046, 8.828, -11.838], [0.397, 2.849, -11.526], [-1.998, 10.328, -10.608], [-4.136, 8.314, -10.64], [-6.012, 14.299, -10.669], [1.565, 6.551, -11.085], [-6.124, 11.354, -10.115], [-10.204, 13.458, -9.748], [0.01, 4.861, -9.78], [-4.113, 6.369, -8.638], [-3.911, 10.362, -8.675], [-1.406, 6.855, -8.826], [-0.165, 1.736, -8.918], [-8.243, 10.367, -8.706], [-8.023, 14.316, -8.651], [-8.234, 8.351, -7.31], [-8.225, 12.34, -7.209], [-4.213, 4.286, -7.23], [-4.158, 8.414, -7.18], [-0.014, -0.234, -7.379], [0.041, 3.726, -7.475], [-6.138, 12.436, -5.893], [-10.393, 12.452, -5.936], [-2.087, 8.351, -5.824], [-6.228, 8.31, -5.891], [2.046, 4.123, -6.012], [-2.042, 4.145, -6.031], [-6.231, 10.385, -4.323], [-10.385, 10.385, -4.323], [-2.077, 6.231, -4.323], [-6.231, 6.231, -4.323], [2.077, 2.077, -4.323], [-2.077, 2.077, -4.323], [-4.154, 10.385, -2.726], [-8.308, 10.385, -2.726], [0.0, 6.231, -2.726], [-4.154, 6.231, -2.726], [-8.308, 14.54, -2.726], [0.0, 2.077, -2.726], [-8.308, 8.308, -1.363], [-8.308, 12.462, -1.363], [-4.154, 4.154, -1.363], [-4.154, 8.308, -1.363], [0.0, 0.0, -1.363], [0.0, 4.154, -1.363], [-6.231, 12.462, 0.0], [-10.385, 12.462, 0.0], [-2.077, 8.308, 0.0], [-6.231, 8.308, 0.0], [2.077, 4.154, 0.0], [-2.077, 4.154, 0.0], [-6.231, 10.385, 1.597], [-10.385, 10.385, 1.597], [-2.077, 6.231, 1.597], [-6.231, 6.231, 1.597], [2.077, 2.077, 1.597], [-2.077, 2.077, 1.597], [-4.154, 10.385, 3.195], [-8.308, 10.385, 3.195], [0.0, 6.231, 3.195], [-4.154, 6.231, 3.195], [-8.308, 14.54, 3.195], [0.0, 2.077, 3.195], [-8.308, 8.308, 4.557], [-8.308, 12.462, 4.557], [-4.154, 4.154, 4.557], [-4.154, 8.308, 4.557], [0.0, 0.0, 4.557], [0.0, 4.154, 4.557], [-6.238, 12.437, 5.926], [-10.402, 12.537, 5.913], [-2.056, 8.363, 5.903], [-6.227, 8.292, 5.963], [2.055, 4.084, 5.913], [-2.059, 4.117, 5.898], [-6.292, 14.579, 7.434], [-6.198, 6.217, 7.614], [-1.998, 2.011, 7.467], [-6.285, 10.371, 7.582], [-2.0, 6.246, 7.393], [1.995, 2.08, 7.661], [-4.178, 10.367, 9.135], [-8.443, 10.548, 9.111], [0.063, 6.42, 9.124], [-8.287, 14.623, 9.107], [-0.133, 2.051, 9.272], [-3.921, 6.095, 9.139], [-4.242, 8.082, 10.458], [-8.399, 12.592, 10.55], [-4.843, 13.057, 10.868], [-8.361, 16.592, 10.956], [1.41, 5.322, 11.012], [-3.191, 4.156, 10.61], [-1.435, 6.627, 11.4], [-4.542, 10.409, 11.788], [-1.912, 9.37, 11.731], [-0.813, 3.231, 11.846], [-7.096, 9.951, 12.32], [1.864, 2.803, 11.539], [-5.798, 7.56, 12.87], [-6.509, 14.959, 12.194], [-6.878, 12.459, 13.076], [-9.886, 13.187, 13.033], [0.416, 5.84, 13.245], [-0.251, 1.108, 13.493], [-3.175, 7.001, 13.343], [0.29, 8.648, 13.385], [-4.348, 11.865, 14.02], [-8.1, 15.237, 14.437], [-2.98, 9.357, 14.539], [-9.028, 10.426, 14.474], [-5.996, 9.8, 14.866], [1.229, 3.355, 14.279], [-1.359, 4.19, 14.431], [-4.504, 6.76, 15.617], [2.065, 5.94, 15.566], [-1.362, 6.737, 15.496], [-8.721, 12.865, 16.055], [-5.868, 12.323, 16.372], [-11.632, 13.528, 16.116], [-2.975, 11.672, 16.486], [-6.708, 15.042, 17.253], [-7.797, 10.203, 17.498], [-9.672, 15.659, 17.14], [-3.164, 4.346, 16.56], [-0.144, 3.882, 16.937], [-1.718, 9.179, 17.722], [-4.761, 9.294, 17.466], [-7.626, 12.732, 19.0], [-4.517, 11.865, 19.053], [-10.503, 13.325, 18.971], [-0.011, 6.458, 18.489], [3.065, 5.671, 18.704], [-3.19, 6.696, 18.386], [-5.857, 7.491, 19.578], [-8.421, 15.516, 20.244], [-9.642, 10.381, 20.136], [1.026, 3.66, 20.07], [-0.407, 9.051, 20.493], [-1.853, 4.261, 19.472], [-3.504, 9.277, 20.576], [-6.558, 10.387, 20.582]]}}, {"contact_face": "(10-11)", "contact_strains_percent": [-0.4, -5.8], "area_angstrom2": 51.8, "formula": "As28Ga12Hf32In12", "electron_barrier_eV": -0.15, "hole_barrier_eV": 0.67, "interface_energy_J_per_m2": -0.69, "rough_electron_barriers_at_the_semiconductors_upper_and_lower_faces_from_the_field_in_its_middle_eV": [-0.41, 0.11], "k_mesh": [6, 4, 1], "largest_force_eV_per_angstrom": 0.084, "relaxation_settled": true, "thickest_mixed_layer_angstrom": 2.5, "contact_atoms": 32, "contact_atoms_over_3.6_angstrom_from_the_semiconductors": 12, "structure_from_the_learned_potential": {"lattice_angstrom": [[4.154, 4.154, 0.0], [-8.308, 4.154, 0.0], [1.535, 1.05, 38.1]], "species": ["Hf", "Hf", "Hf", "Hf", "Hf", "Hf", "As", "Hf", "As", "As", "Hf", "Hf", "Hf", "Hf", "In", "As", "In", "As", "As", "In", "Ga", "Ga", "Ga", "As", "As", "As", "In", "In", "In", "As", "As", "As", "Ga", "Ga", "Ga", "As", "As", "As", "In", "In", "In", "As", "As", "As", "Ga", "Ga", "Ga", "As", "As", "As", "In", "In", "In", "As", "As", "As", "Ga", "Ga", "Ga", "Hf", "Hf", "As", "Hf", "As", "As", "As", "Hf", "Hf", "Hf", "Hf", "Hf", "Hf", "Hf", "Hf", "Hf", "Hf", "Hf", "Hf", "Hf", "Hf", "Hf", "Hf", "Hf", "Hf"], "cartesian_positions_angstrom": [[1.06, 2.429, -15.585], [-4.546, 5.05, -15.485], [-1.604, 3.787, -15.5], [0.969, 5.457, -15.26], [3.666, 3.987, -15.281], [-1.944, 6.685, -14.826], [-0.924, 1.979, -13.44], [-6.738, 4.839, -13.004], [-4.14, 6.427, -13.001], [-0.525, 5.248, -12.912], [-3.506, 3.696, -12.981], [1.853, 3.76, -12.821], [-2.194, 6.407, -11.149], [-0.542, 3.211, -10.973], [-6.206, 5.5, -10.244], [-3.03, 3.697, -10.44], [1.869, 4.97, -10.02], [-3.97, 6.312, -8.883], [-0.068, 1.942, -8.627], [-0.653, 6.279, -8.679], [-4.111, 4.32, -7.342], [0.026, -0.128, -7.276], [0.072, 4.057, -7.312], [-6.201, 4.178, -5.93], [2.108, 4.121, -5.923], [-2.055, 4.164, -5.96], [-2.077, 6.231, -4.323], [2.077, 2.077, -4.323], [-2.077, 2.077, -4.323], [0.0, 6.231, -2.726], [-4.154, 6.231, -2.726], [0.0, 2.077, -2.726], [-4.154, 4.154, -1.363], [0.0, 0.0, -1.363], [0.0, 4.154, -1.363], [-6.231, 4.154, 0.0], [2.077, 4.154, 0.0], [-2.077, 4.154, 0.0], [-2.077, 6.231, 1.597], [2.077, 2.077, 1.597], [-2.077, 2.077, 1.597], [0.0, 6.231, 3.195], [-4.154, 6.231, 3.195], [0.0, 2.077, 3.195], [-4.154, 4.154, 4.557], [0.0, 0.0, 4.557], [0.0, 4.154, 4.557], [-6.246, 4.106, 5.95], [2.087, 4.182, 5.9], [-2.075, 4.197, 5.98], [-6.173, 6.247, 7.42], [-2.123, 2.074, 7.504], [-2.071, 6.25, 7.65], [0.064, 2.04, 9.1], [0.061, 6.146, 9.253], [-4.274, 6.033, 9.25], [3.833, 4.028, 10.452], [-0.589, 4.043, 10.444], [-3.537, 3.894, 10.754], [-6.417, 5.848, 11.259], [-1.883, 4.957, 12.707], [0.461, 3.243, 12.887], [-1.024, 0.583, 12.916], [-6.515, 3.695, 13.046], [-4.439, 6.089, 13.047], [-3.212, 2.476, 13.34], [1.762, 1.739, 14.833], [-1.091, 3.157, 15.158], [-3.7, 4.565, 15.217], [-1.205, 6.281, 15.371], [1.458, 4.78, 15.445], [-4.063, 7.6, 15.475], [-5.815, 4.245, 17.543], [-0.321, 1.459, 17.548], [-3.128, 2.823, 17.675], [-3.173, 5.846, 17.957], [2.294, 3.05, 17.852], [-0.507, 4.456, 17.927], [-3.72, 7.963, 20.048], [1.833, 5.203, 20.068], [-0.944, 6.602, 20.235], [-5.244, 5.414, 20.411], [0.307, 2.647, 20.36], [-2.45, 4.025, 20.445]]}, "structure_relaxed_in_r2scan": {"lattice_angstrom": [[4.154, 4.154, 0.0], [-8.308, 4.154, 0.0], [1.483, 0.988, 38.116]], "species": ["Hf", "Hf", "Hf", "Hf", "Hf", "Hf", "As", "Hf", "As", "As", "Hf", "Hf", "Hf", "Hf", "In", "As", "In", "As", "As", "In", "Ga", "Ga", "Ga", "As", "As", "As", "In", "In", "In", "As", "As", "As", "Ga", "Ga", "Ga", "As", "As", "As", "In", "In", "In", "As", "As", "As", "Ga", "Ga", "Ga", "As", "As", "As", "In", "In", "In", "As", "As", "As", "Ga", "Ga", "Ga", "Hf", "Hf", "As", "Hf", "As", "As", "As", "Hf", "Hf", "Hf", "Hf", "Hf", "Hf", "Hf", "Hf", "Hf", "Hf", "Hf", "Hf", "Hf", "Hf", "Hf", "Hf", "Hf", "Hf"], "cartesian_positions_angstrom": [[1.073, 2.44, -15.59], [-4.505, 5.07, -15.522], [-1.575, 3.818, -15.508], [0.922, 5.515, -15.273], [3.666, 4.023, -15.313], [-1.936, 6.714, -14.765], [-0.947, 2.0, -13.444], [-6.789, 4.861, -12.984], [-4.159, 6.463, -13.057], [-0.533, 5.279, -12.896], [-3.454, 3.74, -12.986], [1.814, 3.771, -12.841], [-2.343, 6.328, -11.068], [-0.508, 3.254, -10.994], [-6.235, 5.404, -10.195], [-3.004, 3.704, -10.448], [1.97, 4.882, -9.985], [-4.038, 6.267, -8.84], [-0.078, 1.961, -8.621], [-0.531, 6.219, -8.85], [-4.151, 4.219, -7.354], [0.021, -0.127, -7.27], [0.078, 4.096, -7.296], [-6.215, 4.173, -5.915], [2.116, 4.126, -5.903], [-2.062, 4.158, -5.959], [-2.077, 6.231, -4.323], [2.077, 2.077, -4.323], [-2.077, 2.077, -4.323], [0.0, 6.231, -2.726], [-4.154, 6.231, -2.726], [0.0, 2.077, -2.726], [-4.154, 4.154, -1.363], [0.0, 0.0, -1.363], [0.0, 4.154, -1.363], [-6.231, 4.154, 0.0], [2.077, 4.154, 0.0], [-2.077, 4.154, 0.0], [-2.077, 6.231, 1.597], [2.077, 2.077, 1.597], [-2.077, 2.077, 1.597], [0.0, 6.231, 3.195], [-4.154, 6.231, 3.195], [0.0, 2.077, 3.195], [-4.154, 4.154, 4.557], [0.0, 0.0, 4.557], [0.0, 4.154, 4.557], [-6.242, 4.126, 5.92], [2.088, 4.192, 5.884], [-2.072, 4.179, 5.958], [-6.211, 6.256, 7.417], [-2.11, 2.068, 7.527], [-2.039, 6.255, 7.599], [0.068, 2.094, 9.109], [0.039, 6.228, 9.231], [-4.241, 6.139, 9.165], [3.804, 4.069, 10.449], [-0.597, 4.115, 10.419], [-3.574, 4.075, 10.618], [-6.406, 5.751, 11.323], [-1.968, 4.876, 12.677], [0.418, 3.168, 12.865], [-1.061, 0.542, 12.913], [-6.465, 3.648, 13.104], [-4.449, 6.128, 13.098], [-3.144, 2.434, 13.401], [1.757, 1.705, 14.822], [-1.006, 3.116, 15.228], [-3.696, 4.523, 15.235], [-1.211, 6.249, 15.394], [1.461, 4.76, 15.513], [-4.067, 7.562, 15.495], [-5.828, 4.2, 17.571], [-0.378, 1.429, 17.613], [-3.143, 2.83, 17.701], [-3.193, 5.818, 18.025], [2.249, 2.989, 17.827], [-0.523, 4.454, 17.958], [-3.746, 7.942, 20.028], [1.84, 5.177, 20.033], [-0.908, 6.61, 20.313], [-5.273, 5.407, 20.424], [0.314, 2.634, 20.386], [-2.408, 4.017, 20.423]]}}], "notes_on_the_results": {"notes": ["in cells 1, 2 and 3 the two interfaces together are rich in the semiconductor's anions, as the search could choose among a face's endings and add atoms; a real contact with fewer to draw on could have another barrier", "at electron barriers under 0.17 eV the Fermi level is inside r²SCAN's own conduction band, whose electrons may hold the barrier up", "in all of its cells the two crystals have mixed, so the interface isn't abrupt: the barrier there is that of the mixed layer found, and not of the contact's own crystal and face, and the interface energy includes the heat of that reaction, as far as this thin cell and short search let it go", "the search could add or remove atoms at the chemical potentials given, as if from a reservoir, and the interface energy includes what that gained; had the two crystals been their only source, with pure elements left over or the alloy's proportions shifted, the same cells would give −0.50 J/m², or less if those elements reacted in turn", "along (001) this ordered alloy is a stack of pure planes, and the search tried only three of each face's four endings, so which parent compound's layer meets the contact, and a surplus of up to a plane, may come from that limit or from only a slight preference", "the calculated gap is 0.2 to 0.4 eV narrower than the measured one"]}, "run_times": ["structure search with the learned potential PET-MAD, 4 runs (84 to 188 atoms): 421 to 898 s each on 16 vCPUs (AMD EPYC).", "r²SCAN relaxation in our DFT code (188 atoms): 401 s on 60 vCPUs (AMD EPYC).", "r²SCAN single point in our DFT code (188 atoms): 935 s on 60 vCPUs (AMD EPYC).", "r²SCAN relaxation in our DFT code, 2 runs (84 to 165 atoms): 180 to 1,365 s each on 16 vCPUs (Intel Xeon).", "r²SCAN single point in our DFT code (165 atoms): 574 s on 60 vCPUs (AMD EPYC).", "r²SCAN single point in our DFT code (84 atoms): 254 s on 16 vCPUs (AMD EPYC)."]}